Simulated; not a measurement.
{"formula": "YSc2MgGa4", "space_group": "R-3m", "property": "Bader charges", "method": {"name": "r²SCAN, with Bader's analysis of the density", "program": "our DFT code", "known_error": "In our tests on over 100 crystals, our DFT code's and VASP's mean charges of an element differed by 0.01 e in the median, and by about 0.3 e at most, in perchlorates, where our DFT code's match a calculation with all the electrons."}, "notes": ["Sites are numbered by element in the order of the structure's list, and are given only where an element's atoms differ by 0.05 e or more.", "A Bader charge is not an oxidation state: in a salt it's usually smaller, and in an alloy it also counts how the atoms share the space.", "Our own script averages the atoms' charges, and gives any maximum of the density on a bond between two like atoms of a non-metal or metalloid to those atoms.", "Electrons between the atoms, as in an electride, count as an atom's unless the density has a maximum there."], "values": {"mean_charges_e": {"Y": 1.45, "Sc": 1.4, "Mg": 1.54, "Ga": -1.45}, "charges_of_unlike_sites_e": {"Ga1": -1.5, "Ga2": -1.39}, "mean_basin_volumes_Å3": {"Y": 16.1, "Sc": 12.8, "Mg": 6.5, "Ga": 27.5}}, "structure": {"cell": {"a": 4.756, "c": 24.196}, "sites": [["Y", "3a", 0, 0, 0], ["Sc", "6c", 0, 0, 0.2434], ["Mg", "3b", 0, 0, 0.5], ["Ga", "6c", 0, 0, 0.1255], ["Ga", "6c", 0, 0, 0.3786]], "relaxed_in": "r²SCAN", "starting_structure": "a calculated one from the Alexandria database"}, "ground_state": {"method": "r²SCAN", "program": "our DFT code", "energy_above_hull_meV_per_atom": 138, "magnetic_order": "none"}, "run_times": {"this_property": ["Our DFT code, r²SCAN single point with Bader charges (8 atoms, 578 k-points): 45 s on 4 vCPUs (Intel Xeon)."]}}